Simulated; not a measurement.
{"formula": "BaAg4F12", "space_group": "Im-3m", "property": "Bader charges", "method": {"name": "r²SCAN, with Bader's analysis of the density", "program": "our DFT code", "known_error": "In our tests on over 100 crystals, our DFT code's and VASP's mean charges of an element differed by 0.01 e in the median, and by about 0.3 e at most, in perchlorates, where our DFT code's match a calculation with all the electrons."}, "notes": ["A Bader charge is not an oxidation state: in a salt it's usually smaller, and in an alloy it also counts how the atoms share the space.", "Our own script averages the atoms' charges, and gives any maximum of the density on a bond between two like atoms of a non-metal or metalloid to those atoms.", "Electrons between the atoms, as in an electride, count as an atom's unless the density has a maximum there."], "caution": "The crystal's structure or ground state is in some doubt; see the notes after the results.", "structure": {"cell": {"a": 8.399}, "sites": [["Ag", "8c", 0.25, 0.25, 0.25], ["Ba", "2a", 0, 0, 0], ["F", "24h", 0, 0.2365, 0.2365]], "relaxed_in": "r²SCAN", "starting_structure": "a calculated one from the Open Quantum Materials Database"}, "values": {"mean_charges_e": {"Ag": 1.44, "Ba": 1.74, "F": -0.63}, "mean_basin_volumes_Å3": {"Ag": 13.6, "Ba": 22.0, "F": 14.9}}, "ground_state": {"method": "r²SCAN", "program": "our DFT code", "energy_above_hull_meV_per_atom": 32, "magnetic_order": "none"}, "notes_on_the_results": {"notes": ["The basins leave out 14% of the cell, where the density is under 0.001 electrons per bohr³.", "The remaining notes are on the crystal's structure and ground state.", "By the formula's charges, there are holes on its Ag or its anions, which r²SCAN may spread too far. So the real crystal may have moments or a gap, as most other salts with such holes do in our calculations."]}, "run_times": {"this_property": ["Our DFT code, r²SCAN single point with Bader charges (17 atoms, 9×9×9 k-mesh): 9 s on 16 vCPUs (AMD EPYC)."]}}